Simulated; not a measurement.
{"formula": "GdMoO4F", "space_group": "P2_1/c", "property": "phonon spectrum", "method": {"name": "harmonic phonons by finite displacements in r²SCAN", "program": "The DFT code for the forces and phonopy 4.13 for the interpolation, with our own scripts for the force constants and sums", "known_error": "In our tests of r²SCAN on magnetic insulators, mostly with a U, the highest optical frequency at Γ, without any longitudinal shift, was typically 1% from the measured one and at worst 35% (17 crystals), and the entropy, which lacks the spins' part, up to 22% too low (4)."}, "notes": ["The force constants are from frozen waves at 8 distinct wavevectors, on a superlattice that is at least 10 Å across.", "The LO–TO splitting is from Born charges and ε∞ found by perturbation theory with PBEsol+U, on the crystal as relaxed in PBEsol+U, with a U of 4.38 eV on Mo, so the longitudinal modes and the highest frequency are less sure than the rest.", "The sums over the modes are given whether or not the crystal survives to each temperature, and leave out anharmonicity, thermal expansion and the spins' part.", "An instability between the calculated wavevectors could be missed, as could a weak one to a uniform strain.", "The Debye temperature is that of a Debye spectrum with the same mean frequency, and can lie far from the usual one, which rests on the sound waves.", "The dispersion's lines are in the reciprocal axes of the conventional cell, and run from Γ up to the wave that doubles the primitive cell. A point with * is interpolated, which is least sure for the lowest branches, and can make a real mode imaginary. At ζ = 0 the longitudinal modes have their shift for that direction.", "Wavevectors q are in the reciprocal axes of the conventional cell.", "The remaining notes are on the crystal's structure and ground state.", "In a wide-gap oxide of Ti, V, Nb, Ta, Mo or W, the gap in r²SCAN is typically 0 to 15% below the measured edge of absorption, by our tests.", "r²SCAN can choose the wrong magnetic order, or give one to a crystal that really has none."], "caution": "The crystal's structure or ground state is in some doubt; see the notes after the results.", "values": {"has_imaginary_modes": false, "highest_frequency_cm-1": 988, "optical_frequencies_at_gamma_cm-1": [45, 53, 80, 88, 94, 98, 102, 102, 104, 109, 117, 120, 124, 130, 135, 137, 138, 146, 153, 153, 155, 156, 161, 161, 170, 188, 189, 198, 199, 200, 214, 224, 225, 230, 230, 231, 236, 277, 278, 283, 285, 288, 306, 308, 311, 313, 322, 335, 340, 342, 352, 357, 364, 368, 374, 378, 385, 406, 406, 410, 411, 417, 422, 455, 459, 730, 731, 762, 762, 765, 805, 815, 815, 858, 861, 909, 938, 946, 952, 953, 987], "frequencies_at_zone_boundary_cm-1": {"q = (0, 1/2, 0)": [30, 30, 34, 34, 63, 63, 87, 87, 99, 99, 105, 105, 113, 113, 122, 122, 134, 134, 137, 137, 140, 140, 155, 155, 163, 163, 178, 178, 189, 189, 197, 197, 213, 213, 225, 225, 230, 230, 236, 236, 282, 282, 285, 285, 298, 298, 310, 310, 317, 317, 339, 339, 355, 355, 360, 360, 371, 371, 381, 381, 406, 406, 411, 411, 419, 419, 462, 462, 730, 730, 762, 762, 808, 808, 820, 820, 859, 859, 938, 938, 952, 952, 988, 988], "q = (1/2, 1/2, 0)": [56, 56, 78, 78, 79, 79, 89, 89, 98, 98, 101, 101, 109, 109, 124, 124, 136, 136, 143, 143, 151, 151, 163, 163, 171, 171, 177, 177, 187, 187, 195, 195, 216, 216, 224, 224, 230, 230, 250, 250, 273, 273, 280, 280, 292, 292, 299, 299, 321, 321, 337, 337, 347, 347, 355, 355, 372, 372, 377, 377, 412, 412, 417, 417, 430, 430, 444, 444, 743, 743, 750, 750, 801, 801, 835, 835, 868, 868, 919, 919, 954, 954, 968, 968], "q = (1/2, 0, 0)": [58, 65, 66, 71, 78, 83, 94, 94, 97, 100, 103, 104, 107, 111, 116, 126, 132, 134, 136, 151, 154, 154, 158, 158, 169, 171, 178, 179, 186, 189, 197, 199, 211, 219, 220, 224, 228, 238, 247, 253, 270, 273, 275, 287, 293, 296, 296, 298, 317, 320, 334, 343, 347, 350, 354, 354, 366, 372, 377, 380, 410, 414, 416, 417, 430, 433, 438, 452, 744, 744, 746, 752, 797, 806, 829, 838, 865, 871, 913, 924, 951, 962, 964, 968], "q = (0, 1/2, 1/2)": [59, 59, 64, 64, 77, 77, 86, 86, 89, 89, 95, 95, 102, 102, 125, 125, 125, 125, 146, 146, 146, 146, 162, 162, 171, 171, 176, 176, 187, 187, 188, 188, 200, 200, 223, 223, 237, 237, 241, 241, 271, 271, 299, 299, 303, 303, 304, 304, 327, 327, 340, 340, 345, 345, 364, 364, 382, 382, 383, 383, 411, 411, 413, 413, 424, 424, 444, 444, 743, 743, 748, 748, 790, 790, 813, 813, 905, 905, 912, 912, 954, 954, 971, 971], "q = (0, 0, 1/2)": [62, 62, 65, 65, 69, 69, 82, 82, 93, 93, 99, 99, 110, 110, 112, 112, 122, 122, 147, 147, 150, 150, 167, 167, 174, 174, 174, 174, 186, 186, 192, 192, 196, 196, 219, 219, 240, 240, 243, 243, 269, 269, 295, 295, 302, 302, 306, 306, 328, 328, 338, 338, 347, 347, 368, 368, 374, 374, 385, 385, 410, 410, 414, 414, 424, 424, 445, 445, 736, 736, 762, 762, 785, 785, 813, 813, 905, 905, 912, 912, 953, 953, 971, 971], "q = (1/2, 0, 1/2)": [64, 64, 81, 81, 86, 86, 94, 94, 95, 95, 102, 102, 115, 115, 126, 126, 138, 138, 141, 141, 161, 161, 166, 166, 172, 172, 179, 179, 193, 193, 197, 197, 204, 204, 213, 213, 227, 227, 236, 236, 280, 280, 285, 285, 295, 295, 313, 313, 327, 327, 332, 332, 350, 350, 364, 364, 370, 370, 383, 383, 399, 399, 409, 409, 419, 419, 458, 458, 722, 722, 772, 772, 806, 806, 824, 824, 887, 887, 905, 905, 951, 951, 959, 959], "q = (1/2, 1/2, 1/2)": [67, 67, 81, 81, 84, 84, 93, 93, 95, 95, 102, 102, 116, 116, 123, 123, 138, 138, 147, 147, 163, 163, 163, 163, 173, 173, 176, 176, 192, 192, 197, 197, 202, 202, 217, 217, 228, 228, 233, 233, 283, 283, 289, 289, 292, 292, 310, 310, 327, 327, 334, 334, 351, 351, 366, 366, 368, 368, 381, 381, 400, 400, 409, 409, 419, 419, 459, 459, 722, 722, 784, 784, 788, 788, 829, 829, 889, 889, 904, 904, 953, 953, 958, 958]}, "dispersion_cm-1": {"(ζ, 0, 0)": {"ζ = 0": [0, 0, 0, 45, 53, 80, 88, 93, 98, 102, 102, 104, 115, 117, 120, 124, 130, 135, 138, 139, 146, 153, 155, 156, 160, 161, 170, 188, 189, 197, 198, 199, 211, 214, 224, 225, 230, 231, 236, 249, 277, 278, 283, 285, 288, 306, 308, 311, 315, 322, 335, 340, 342, 352, 360, 364, 368, 376, 378, 385, 406, 406, 411, 417, 421, 422, 455, 459, 731, 747, 762, 762, 765, 805, 815, 819, 861, 909, 917, 938, 946, 952, 974, 987], "ζ = 1/4*": [40, 41, 57, 64, 64, 72, 86, 89, 96, 101, 102, 103, 112, 114, 122, 127, 130, 135, 140, 144, 145, 156, 160, 162, 162, 169, 171, 183, 190, 192, 192, 206, 207, 214, 220, 227, 231, 241, 243, 247, 271, 277, 279, 287, 292, 294, 296, 308, 319, 321, 334, 341, 350, 351, 354, 359, 368, 371, 379, 385, 408, 409, 416, 416, 420, 426, 453, 454, 736, 745, 751, 759, 793, 795, 812, 821, 888, 894, 908, 920, 952, 956, 969, 980], "ζ = 1/2": [58, 65, 66, 71, 78, 83, 94, 94, 97, 100, 103, 104, 107, 111, 116, 126, 132, 134, 136, 151, 154, 154, 158, 158, 169, 171, 178, 179, 186, 189, 197, 199, 211, 219, 220, 224, 228, 238, 247, 253, 270, 273, 275, 287, 293, 296, 296, 298, 317, 320, 334, 343, 347, 350, 354, 354, 366, 372, 377, 380, 410, 414, 416, 417, 430, 433, 438, 452, 744, 744, 746, 752, 797, 806, 829, 838, 865, 871, 913, 924, 951, 962, 964, 968]}, "(0, ζ, 0)": {"ζ = 0": [0, 0, 0, 45, 53, 80, 88, 93, 98, 102, 102, 104, 109, 117, 120, 124, 131, 135, 137, 138, 146, 153, 153, 156, 161, 161, 163, 170, 188, 194, 199, 200, 214, 214, 224, 225, 230, 230, 231, 241, 277, 283, 285, 287, 288, 308, 311, 313, 313, 322, 335, 342, 351, 352, 357, 364, 369, 374, 378, 385, 406, 406, 409, 412, 417, 422, 455, 467, 730, 731, 762, 762, 805, 815, 815, 818, 858, 861, 938, 939, 952, 953, 984, 987], "ζ = 1/4*": [15, 18, 33, 41, 47, 80, 89, 91, 95, 101, 102, 105, 107, 117, 121, 126, 132, 134, 137, 137, 142, 145, 155, 156, 158, 166, 170, 174, 187, 195, 197, 199, 213, 214, 225, 225, 230, 230, 232, 240, 279, 283, 285, 287, 289, 305, 310, 312, 315, 320, 336, 341, 352, 355, 356, 363, 369, 373, 379, 384, 406, 406, 410, 412, 418, 421, 457, 466, 730, 731, 762, 762, 806, 811, 818, 819, 858, 860, 938, 939, 952, 953, 986, 988], "ζ = 1/2": [30, 30, 34, 34, 63, 63, 87, 87, 99, 99, 105, 105, 113, 113, 122, 122, 134, 134, 137, 137, 140, 140, 155, 155, 163, 163, 178, 178, 189, 189, 197, 197, 213, 213, 225, 225, 230, 230, 236, 236, 282, 282, 285, 285, 298, 298, 310, 310, 317, 317, 339, 339, 355, 355, 360, 360, 371, 371, 381, 381, 406, 406, 411, 411, 419, 419, 462, 462, 730, 730, 762, 762, 808, 808, 820, 820, 859, 859, 938, 938, 952, 952, 988, 988]}, "(0, 0, ζ)": {"ζ = 0": [0, 0, 0, 45, 53, 80, 88, 93, 98, 102, 103, 104, 113, 117, 120, 124, 130, 135, 138, 141, 146, 153, 155, 156, 160, 161, 170, 181, 188, 189, 198, 199, 200, 214, 224, 230, 230, 231, 236, 248, 278, 281, 283, 285, 288, 306, 308, 311, 322, 330, 335, 340, 342, 352, 358, 364, 368, 374, 378, 385, 406, 406, 411, 417, 422, 424, 459, 461, 731, 762, 762, 762, 765, 805, 815, 821, 861, 901, 909, 938, 946, 952, 968, 987], "ζ = 1/4*": [34, 37, 54, 66, 71, 79, 80, 84, 90, 90, 103, 105, 110, 110, 112, 112, 132, 142, 143, 144, 147, 151, 154, 157, 162, 169, 171, 183, 186, 187, 193, 199, 199, 214, 214, 220, 232, 238, 244, 247, 276, 277, 286, 291, 297, 302, 309, 310, 317, 333, 336, 341, 344, 350, 360, 366, 374, 376, 382, 383, 406, 408, 414, 416, 421, 426, 451, 454, 731, 752, 760, 763, 774, 793, 813, 818, 882, 903, 909, 930, 950, 953, 969, 978], "ζ = 1/2": [62, 62, 65, 65, 69, 69, 82, 82, 93, 93, 99, 99, 110, 110, 112, 112, 122, 122, 147, 147, 150, 150, 167, 167, 174, 174, 174, 174, 186, 186, 192, 192, 196, 196, 219, 219, 240, 240, 243, 243, 269, 269, 295, 295, 302, 302, 306, 306, 328, 328, 338, 338, 347, 347, 368, 368, 374, 374, 385, 385, 410, 410, 414, 414, 424, 424, 445, 445, 736, 736, 762, 762, 785, 785, 813, 813, 905, 905, 912, 912, 953, 953, 971, 971]}}, "density_of_states": {"bin_width_cm-1": 50, "percent_of_modes": [1, 11, 13, 13, 10, 7, 9, 8, 8, 1, 0, 0, 0, 0, 3, 4, 3, 2, 3, 5]}, "mean_frequency_cm-1": 351, "mean_frequency_by_element_cm-1": {"Gd": 132, "Mo": 296, "O": 440, "F": 271}, "debye_temperature_of_the_mean_frequency_K": 674, "widest_gap_cm-1": 255, "branch_groups": [{"branches": 40, "range_cm-1": [0, 257], "kinetic_energy_percent": {"O": 40, "Gd": 29, "Mo": 20, "F": 11}}, {"branches": 20, "range_cm-1": [269, 386], "kinetic_energy_percent": {"O": 61, "F": 30}}, {"branches": 8, "range_cm-1": [397, 467], "kinetic_energy_percent": {"O": 80, "F": 17}}, {"branches": 8, "range_cm-1": [722, 851], "kinetic_energy_percent": {"O": 81, "Mo": 19}}, {"branches": 4, "range_cm-1": [858, 939], "kinetic_energy_percent": {"O": 84, "Mo": 16}}, {"branches": 4, "range_cm-1": [946, 988], "kinetic_energy_percent": {"O": 93}}], "zero_point_energy_meV_per_atom": 65.3, "vibrational_free_energy_meV_per_atom": {"50 K": 65, "100 K": 63, "200 K": 51, "298 K": 32, "600 K": -64, "1000 K": -247}, "vibrational_entropy_J_per_K_mol_atoms": {"50 K": 2.0, "100 K": 6.6, "200 K": 15.6, "298 K": 22.6, "600 K": 37.5, "1000 K": 49.6}, "isochoric_heat_capacity_J_per_K_mol_atoms": {"50 K": 4.0, "100 K": 9.7, "200 K": 16.1, "298 K": 19.2, "600 K": 22.9, "1000 K": 24.2}, "isochoric_specific_heat_at_298_K_J_per_g_K": 0.4, "mean_on_site_force_constant_N_per_m": {"Gd": 209, "Mo": 943, "O": 258, "F": 96}, "rms_displacement_along_one_axis_at_298_K_Å": {"Gd": 0.078, "Mo": 0.08, "O": 0.108, "F": 0.116}, "rms_displacement_along_one_axis_at_0_K_Å": {"Gd": 0.032, "Mo": 0.035, "O": 0.062, "F": 0.065}, "rms_displacement_by_axis_at_298_K_Å": {"Gd": {"a": 0.078, "b": 0.082, "c": 0.071}, "Mo": {"a": 0.082, "b": 0.074, "c": 0.079}, "O": {"a": 0.112, "b": 0.108, "c": 0.108}, "F": {"a": 0.118, "b": 0.103, "c": 0.101}}}, "structure": {"cell": {"a": 5.257, "b": 12.41, "c": 6.74, "beta": 112.95}, "sites": [["Gd", "4e", 0.1385, 0.0527, 0.2993], ["Mo", "4e", 0.4223, 0.1428, 0.8701], ["O", "4e", 0.1953, 0.0661, 0.9606], ["O", "4e", 0.2665, 0.6535, 0.4106], ["O", "4e", 0.308, 0.2257, 0.2927], ["O", "4e", 0.4939, 0.0695, 0.6658], ["F", "4e", 0.0459, 0.5991, 0.9616]], "relaxed_in": "r²SCAN", "starting_structure": "a calculated one from the Materials Project"}, "ground_state": {"method": "r²SCAN", "program": "dft", "energy_above_hull_meV_per_atom": 0, "magnetic_order": "antiferromagnetic", "kind_of_order_is_decided_in_this_method": false}, "notes_on_the_results": {"notes": ["The optical frequencies at Γ are without the shift of the longitudinal modes, which takes none above the highest.", "The zone's boundary is listed only where a wave doubles the cell. The softest mode there has 49% of its kinetic energy on Gd, 28% on Mo and 18% on O, and moves the atoms mostly along c.", "The forces are those of its calculated antiferromagnetic order at 0 K.", "The remaining notes are on the crystal's structure and ground state.", "The magnetic order is undecided, since the lowest states are too close to rank with confidence."]}, "run_times": {"this_property": ["r²SCAN single point, 190 runs (spin-polarised): from 33 s (28 atoms, 48 k-points) to 2.7 min (56 atoms, 24 k-points) on 16 vCPUs, summing to 4.1 h.", "PBEsol+U single point (28 atoms, 24 k-points, spin-polarised): 33 s on 4 vCPUs (AMD EPYC).", "PBEsol+U single point (28 atoms, 96 k-points, spin-polarised): 36 s on 16 vCPUs (AMD EPYC).", "PBEsol+U relaxation (28 atoms, 24 k-points, spin-polarised, 6 steps): 29 s on 16 vCPUs (AMD EPYC).", "PBEsol+U single point with band energies, 2 runs (28 atoms, 96 k-points, spin-polarised): 49 s (bands at 21 k-points) and 75 s (bands at 76 k-points) on 16 vCPUs (AMD EPYC).", "PBEsol+U DFPT permittivity and Born charges with their ground state (28 atoms, 24 k-points, further k-points of its own for the field's response, spin-polarised): 73 s on 16 vCPUs (AMD EPYC).", "phonopy, phonon spectrum and thermal properties from given force constants (28 atoms): 7 s on 4 vCPUs (AMD EPYC).", "phonopy, phonon density of states from given force constants (28 atoms): 3 s on 4 vCPUs (AMD EPYC).", "phonopy, phonon dispersion from given force constants (28 atoms): 2 s on 4 vCPUs (AMD EPYC).", "Together these used 67 vCPU-hours."]}}